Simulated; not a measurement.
{"formula": "CeMoF6", "space_group": "P312", "property": "magnetic ground state among collinear orders", "method": {"name": "r²SCAN+U (U = 1 eV on Ce and 2.7 eV on Mo)", "program": "dft", "known_error": "On oxides and halides of Ce and uranium we have tested it on only two measured magnets, which are too few to give its error."}, "notes": ["The moments are spins alone, and a site's is that within a sphere whose radius is about 0.4 of its atom's shortest bond. That holds only a third to three quarters of a 4d or 5d ion's spin.", "The electrons with a U may settle in several states, and this is the lowest that a search found in this cell. The moment on Ce is the spin alone, without the orbital moment, which opposes the spin and is usually larger.", "The gap in r²SCAN+U may be too narrow, but a U on Mo or W can also open a gap in a crystal that is really a metal."], "caution": "Some of these results are doubtful; see the notes after them.", "structure": {"cell": {"a": 5.355, "c": 5.349}, "sites": [["Ce", "1a", 0, 0, 0], ["Mo", "1d", "1/3", "2/3", 0.5], ["F", "6l", 0.0324, 0.358, 0.2638]], "relaxed_in": "r²SCAN+U (U = 1 eV on Ce and 2.7 eV on Mo)", "starting_structure": "a calculated one from the Alexandria database"}, "values": {"magnetic_order": "ferromagnetic", "kind_of_order_is_decided_in_this_method": true, "net_moment_μB_per_formula_unit": 4.0, "magnetisation_T": 0.35, "site_moments_μB": {"Ce": 0.95, "Mo": 1.76}, "list_of_orders": [{"order": "parallel spins", "energy_meV_per_magnetic_atom": 0}, {"order": "spins opposed in half of the Mo–Mo pairs at 5.35 Å and 1/3 of the Ce–Mo pairs at 4.09 Å", "energy_meV_per_magnetic_atom": 1.3}, {"order": "spins opposed in 1/4 of the Mo–Mo pairs at 5.35 Å and half of the Ce–Mo pairs at 4.09 Å", "energy_meV_per_magnetic_atom": 1.4}, {"order": "Ce opposed to Mo (spins opposed in none of the Mo–Mo pairs at 5.35 Å and all of the Ce–Mo pairs at 4.09 Å)", "energy_meV_per_magnetic_atom": 3.4}]}, "ground_state": {"method": "r²SCAN+U", "program": "dft", "energy_above_hull_meV_per_atom": 80}, "notes_on_the_results": {"notes": ["By their coarse meshes of k-points, the list's energies can be several meV off.", "The crystal's relaxation moved far from the starting structure.", "The crystal's relaxation began in space group C2 with 8 atoms in the primitive cell, and ended within 0.03 Å of the higher symmetry of space group P312.", "This is the lowest state found from 12 collinear starts. The list's distances and energies, per Ce or Mo atom, are from rougher runs with fewer k-points, on the structure relaxed from parallel spins. With the two compared states relaxed and with the full k-points, the best other state lies 1.2 meV per Ce or Mo atom higher. The list leaves out further states, from +1.4 up."]}}